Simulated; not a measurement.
{"formula": "C9H6O8Pb2", "space_group": "P-1", "property": "refractive index and optical absorption", "method": {"name": "r²SCAN+rVV10 by independent particles, moved to HSE06's gap, without excitons, local fields, phonons or spin–orbit coupling", "program": "dft", "known_error": "In our tests on 54 crystals with direct gaps over 1.2 eV, it missed the refractive index measured below the gap by 3% on average, while Abbe numbers were about a quarter too high, and absorption near the edge was often only half the measured."}, "notes": ["Local fields, which are strong in a molecule or a molecular ion, would lower the index most along its bonds, and can halve the birefringence, though they hardly changed a carbonate's. If p, d or f levels of Pb form a band edge, spin–orbit coupling mixes them, which can brighten a weak or forbidden transition, though not one that parity forbids, and can shrink the spread between polarisations.", "Coordinates of k are in the reciprocal axes of the conventional cell.", "The remaining notes are on the crystal's structure and ground state.", "The gap in r²SCAN+rVV10 is typically 20 to 30% too narrow, by our tests."], "structure": {"cell": {"a": 7.555, "b": 7.591, "c": 10.618, "alpha": 67.4, "beta": 71.32, "gamma": 86.67}, "sites": [["Pb", "2i", 0.2193, 0.4741, 0.0587], ["Pb", "2i", 0.2623, 0.3565, 0.7261], ["H", "2i", -0.0053, 0.7852, 0.9868], ["H", "2i", 0.0342, 0.9742, 0.7825], ["H", "2i", 0.0785, 0.9089, 0.1292], ["H", "2i", 0.143, 0.6572, 0.4034], ["H", "2i", 0.2314, 0.0736, 0.5635], ["H", "2i", 0.4217, 0.8907, 0.8545], ["C", "2i", 0.037, 0.7369, 0.6423], ["C", "2i", 0.1762, 0.8503, 0.5003], ["C", "2i", 0.2184, 0.7846, 0.389], ["C", "2i", 0.2681, 0.0178, 0.4794], ["C", "2i", 0.3608, 0.8808, 0.2605], ["C", "2i", 0.4121, 0.1131, 0.3518], ["C", "2i", 0.4048, 0.8081, 0.1418], ["C", "2i", 0.4629, 0.0402, 0.2439], ["C", "2i", 0.4897, 0.7081, 0.6669], ["O", "2i", -0.0079, 0.5644, 0.6702], ["O", "2i", 0.0298, 0.1879, 0.2667], ["O", "2i", 0.0442, 0.0366, 0.8461], ["O", "2i", 0.0453, 0.3499, 0.952], ["O", "2i", 0.2742, 0.7919, 0.0967], ["O", "2i", 0.3374, 0.6423, 0.7724], ["O", "2i", 0.4296, 0.2355, 0.9053], ["O", "2i", 0.4425, 0.3703, 0.4207]], "relaxed_in": "r²SCAN+rVV10", "starting_structure": "a measured one from the Crystallography Open Database"}, "values": {"refractive_index_at_long_wavelengths": 1.92, "electronic_permittivity": 3.67, "refractive_index_at_589_nm": 1.97, "refractive_index_at_589_nm_by_polarisation": {"at 42° from a": 1.78, "at 47° from b": 2.05, "at 32° from c": 2.07}, "birefringence_at_long_wavelengths": 0.256, "birefringence_at_589_nm": 0.286, "abbe_number": 23, "onset_of_direct_absorption_at_1_per_μm_eV": 4.2, "onset_above_band_gap_eV": 0.05, "onset_of_direct_absorption_at_10_per_μm_eV": 4.45, "direct_absorption_at_589_nm_per_μm": 0, "efficiency_of_an_ideal_solar_cell_0.5_μm_thick_by_direct_absorption_percent": 0.0}, "ground_state": {"method": "r²SCAN+rVV10", "program": "dft", "energy_above_hull_meV_per_atom": 121, "magnetic_order": "none"}, "notes_on_the_results": {"notes": ["Every transition is moved up by 0.90 eV, which makes the least direct gap 4.17 eV, as in HSE06. The band gap in HSE06 is 4.14 eV, and without phonons nothing is absorbed between the two.", "The transition across r²SCAN+rVV10's least direct gap, at a point near k = (0, 0.13, −0.28), is weak: its Kane energy 2|p|²/m is 0.14 eV, as a mean over polarisations. The first transition at that point whose mean Kane energy is 1 eV or more lies 0.83 eV higher.", "Some polarisation reaches 1 per μm at 4.17 eV, and at 4.29 eV all of them do, a spread of 0.11 eV. The first polarisation lies at 54° from c and the last at 18° from a, 75° apart.", "Up to 11 eV, the mean ε₂, smoothed by 0.1 eV, has peaks of 4.2 at 5.7 eV and 4.0 at 7.0 eV.", "The onsets share the error of HSE06's gap. In our tests on crystals other than halides to which it gave 4 to 6 eV, HSE06 missed 14 measured band gaps by 0.4 eV on average, nearly always too narrow, and 28 edges of absorption by as much, either way."]}, "run_times": {"this_property": ["HSE06 single point with band energies (50 atoms, 12 k-points, bands at 8 k-points): 47 s on 16 vCPUs (AMD EPYC).", "r²SCAN+rVV10 single point with independent-particle optics (50 atoms, 45 k-points, 244 bands, k·p interpolation between the k-points): 1.9 min on 16 vCPUs (Intel Xeon).", "r²SCAN+rVV10 single point with independent-particle optics (50 atoms, 45 k-points, 1 k-point for the optics, 72 empty bands): 38 s on 16 vCPUs (AMD EPYC).", "Together these used 53 vCPU-minutes."]}}